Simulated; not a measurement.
{"formula": "Ca5VO6", "space_group": "C2/m", "property": "altermagnetism and spin splitting", "method": {"name": "r²SCAN+U (U = 1 eV on V)", "program": "dft", "known_error": "Its classing of a given order agreed with a second analysis for all 137 antiferromagnets in our tests, so it is as sure as the calculated order and structure."}, "notes": ["The remaining notes are on the crystal's structure and ground state.", "In our tests on oxides, the gap in r²SCAN with a U missed measured ones by 0.5 eV on average, and was about as often too wide as too narrow.", "r²SCAN+U can choose the wrong magnetic order, or give one to a crystal that really has none."], "caution": "The crystal's structure or ground state is in some doubt; see the notes after the results.", "structure": {"cell": {"a": 5.77, "b": 9.994, "c": 5.762, "beta": 109.48}, "sites": [["Ca", "2a", 0, 0, 0], ["Ca", "4g", 0, 0.3354, 0], ["Ca", "4h", 0, 0.167, 0.5], ["V", "2d", 0, 0.5, 0.5], ["O", "4i", 0.2591, 0, 0.7425], ["O", "8j", 0.2426, 0.339, 0.7448]], "relaxed_in": "r²SCAN+U (U = 1 eV on V)", "starting_structure": "a calculated one from the Alexandria database"}, "values": {"is_altermagnet": false, "largest_spin_moment_within_a_sphere_μB": 2.3}, "ground_state": {"method": "r²SCAN+U", "program": "dft", "energy_above_hull_meV_per_atom": 28, "magnetic_order": "antiferromagnetic"}, "notes_on_the_results": {"notes": ["In the calculated order, spins are opposed in 3/4 of the V–V pairs at 5.77 Å and in all at 6.66 Å. The real crystal's pattern can be another.", "It isn't an altermagnet, since a translation takes one spin's atoms to the other's, which makes the two spins' bands the same at every k-point. None of the orders that were searched is one.", "The remaining notes are on the crystal's structure and ground state.", "The lowest calculated mixture of competing phases rests on the fitted energy of V, with which that metal's compounds are usually off by 0.1 eV for each of its atoms, and seldom by over 0.3. Alloys and other metal-rich compounds of V are left out in r²SCAN+U, and one of them might lower the mixture."]}}